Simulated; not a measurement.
{"formula": "La2Y3Si4", "space_group": "P2_1/c", "property": "relaxed structure and formation energy", "method": {"name": "r²SCAN", "program": "dft", "known_error": "On alloys and other crystals with few anions or none in our tests, it missed measured formation enthalpies by 0.05 eV per atom and volumes by 1.5% on average. Its competing phases and elements may have used one too. Put on one zero, their energies agreed within 0.13 meV per atom in nine of ten, but about one magnetic run in fifty ended in another state."}, "notes": ["A learned potential took the relaxation's first steps, and DFT finished it. No distortion of lower symmetry was looked for, except any that an order of spins or orbitals brings, so the crystal may be unstable against one.", "The hull is built from a list of measured and predicted phases of these elements, in the same method. Most of those were relaxed by a learned potential and then loosely by DFT, which in a few left the potential's cell as it was.", "In our tests the cohesive energies of 22 transition metals missed by 0.4 eV per atom on average, and a compound carries its elements' errors in proportion.", "The states at the Fermi level are averaged over about 0.1 eV.", "A label such as Y1 counts that element's sites, in the structure's order.", "The formation energy is relative to double hcp La, hcp Y (ferromagnetic in r²SCAN, unlike the real metal; the moments lower that metal by about 40 meV per Y atom) and diamond Si.", "Our list of phases has no other structure of this formula, so none was compared."], "caution": "Some of these results are doubtful; see the notes after them.", "values": {"formation_energy_eV_per_atom": -0.848, "energy_above_hull_meV_per_atom": 0, "cohesive_energy_eV_per_atom": 5.17, "band_gap_eV": 0.0, "states_at_fermi_level_per_eV_per_atom": 0.67, "unenhanced_sommerfeld_coefficient_mJ_per_K2_per_mol_of_atoms": 1.57, "density_g_per_cm3": 4.84, "volume_Å3_per_atom": 25.03, "magnetic_order": "ferromagnetic", "kind_of_order_is_decided_in_this_method": false, "net_moment_μB_per_formula_unit": 1.08, "dimensions_of_bonding": 3, "is_polar": false, "nearest_neighbours_Å": {"Si–Si": 2.5, "Y–Si": 2.94, "La–Si": 3.15}, "neighbours": {"La": "7 Si (6 at 3.15 to 3.30 and 1 at 3.75 Å), 8 Y at 3.64 to 4.17 Å and 3 La (2 at 3.98 and 1 at 4.09 Å)", "Y1": "6 Si (2 at 3.01, 2 at 3.15 and 2 at 3.17 Å), 4 Y (2 at 3.42 and 2 at 3.46 Å) and 4 La (2 at 3.64 and 2 at 3.66 Å)", "Y2": "6 Si at 2.94 to 3.03 Å, 2 Y at 3.42 and 3.46 Å and 2 La at 3.84 and 3.85 Å", "Si1": "1 Si at 2.68 Å, 5 Y at 2.96 to 3.15 Å and 3 La (1 at 3.15, 1 at 3.20 and 1 at 3.30 Å)", "Si2": "1 Si at 2.50 Å, 4 Y at 2.94 to 3.17 Å and 4 La (3 at 3.15 to 3.24 and 1 at 3.75 Å)"}, "lowest_mixture_of_other_formulas": [{"formula": "La2YSi2", "space_group": "P4/mbm", "share_of_atoms": 0.556, "formation_energy_eV_per_atom": -0.759, "structure_is_by_analogy": true}, {"formula": "YSi", "space_group": "Cmcm", "share_of_atoms": 0.444, "formation_energy_eV_per_atom": -0.9, "structure_is_from": "the Materials Project"}], "energy_above_that_mixture_meV_per_atom": -26}, "structure": {"cell": {"a": 7.834, "b": 7.899, "c": 7.604, "beta": 106.78}, "sites": [["La", "4e", 0.302, 0.1761, 0.4176], ["Y", "2a", 0, 0, 0], ["Y", "4e", 0.2542, 0.6791, 0.2448], ["Si", "4e", 0.0054, 0.1201, 0.6255], ["Si", "4e", 0.4215, 0.5306, 0.6185]], "relaxed_in": "r²SCAN", "before_relaxation": {"source": "a calculated one from the Alexandria database", "space_group": "P2_1/c", "cell": {"a": 7.827, "b": 7.882, "c": 7.579, "beta": 106.86}, "sites": [["La", "4e", 0.3024, 0.1765, 0.4176], ["Y", "2a", 0, 0, 0], ["Y", "4e", 0.2544, 0.6798, 0.2462], ["Si", "4e", 0.0052, 0.118, 0.6238], ["Si", "4e", 0.4216, 0.5308, 0.6204]]}}, "notes_on_the_results": {"notes": ["The relaxed crystal is itself among the listed phases, one from Alexandria.", "The magnetic order is undecided, since the lowest states are too close to rank with confidence. DFT often gives a metal weak moments that the real one lacks, so this one's may not be real."]}, "run_times": {"relaxation_and_ground_state": ["The learned potential PET-MAD, first guess at the structure, which DFT may not use (18 atoms): 12 s on 4 vCPUs (Intel Xeon).", "r²SCAN single point (18 atoms, 3×3×3 k-mesh, spin-polarised): 39 s on 4 vCPUs (AMD EPYC).", "r²SCAN single point, 11 runs: from 14 s (18 atoms, 5×5×5 k-mesh, light settings) to 1.8 min (18 atoms, 5×5×5 k-mesh, spin-polarised, light settings) on 16 vCPUs (AMD EPYC), summing to 10 min.", "r²SCAN relaxation, 2 runs (18 atoms, 90 k-points): 22 s (5 steps) and 77 s (spin-polarised, 7 steps) on 16 vCPUs (AMD EPYC).", "r²SCAN single point with band energies (18 atoms, 192 k-points, bands at 180 k-points, spin-polarised): 1.7 min on 16 vCPUs (AMD EPYC).", "Together these used 3.7 vCPU-hours."]}}